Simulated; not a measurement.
{"formula": "Ti3MoNi", "space_group": "Cmcm", "property": "electric field gradients and quadrupole couplings", "method": {"name": "r²SCAN", "program": "our DFT code", "known_error": "In our tests on 74 crystals, 83 quadrupole couplings of various elements lay typically 10% from the measured ones, and within 25% four times in five, though small ones can be far off."}, "notes": ["The gradients are for atoms at rest. Vzz is the tensor's principal value of largest size. A coupling is the size of eQVzz/h, for the isotope's tabulated quadrupole moment Q (Stone, IAEA, INDC(NDS)-0833, 2021). A site's number counts its element's sites in the structure's order.", "The gradient at Ni is less sure than the known error says. In our repeats of gradients over 0.3 × 10²¹ V/m² that passed our other checks, our DFT code's and VASP's sizes differed by over a quarter at 17 of 48 sites of Ni and 12 of 44 of Ir, against 4% of all others."], "caution": "Some of these results are doubtful; see the notes after them.", "structure": {"cell": {"a": 4.345, "b": 15.725, "c": 4.352}, "sites": [["Ti", "4c", 0, 0.0568, 0.25], ["Ti", "4c", 0, 0.2497, 0.25], ["Ti", "4c", 0, 0.4421, 0.25], ["Mo", "4c", 0, 0.8474, 0.25], ["Ni", "4c", 0, 0.6511, 0.25]], "relaxed_in": "r²SCAN", "starting_structure": "a calculated one from the Alexandria database"}, "values": {"sites": {"Ti1": {"Vzz_1e21_V_per_m2": -0.59, "asymmetry": 0.93, "Vzz_axis": "along c", "isotope": "49Ti", "quadrupole_coupling_size_MHz": 3.51, "highest_NQR_line_MHz": 0.682}, "Ti2": {"Vzz_1e21_V_per_m2": -0.44, "asymmetry": 0.05, "Vzz_axis": "along b", "isotope": "49Ti", "quadrupole_coupling_size_MHz": 2.6, "highest_NQR_line_MHz": 0.558}, "Ti3": {"Vzz_1e21_V_per_m2": 1.88, "asymmetry": 0.3, "Vzz_axis": "along b", "isotope": "49Ti", "quadrupole_coupling_size_MHz": 11.2, "highest_NQR_line_MHz": 2.38}, "Mo": {"Vzz_1e21_V_per_m2": -1.33, "asymmetry": 0.63, "isotope": "95Mo", "quadrupole_coupling_size_MHz": 0.709, "highest_NQR_line_MHz": 0.199}, "Ni": {"Vzz_1e21_V_per_m2": 2.41, "asymmetry": 0.13, "isotope": "61Ni", "quadrupole_coupling_size_MHz": 9.43, "highest_NQR_line_MHz": 4.73}}}, "ground_state": {"method": "r²SCAN", "program": "our DFT code", "energy_above_hull_meV_per_atom": 16, "magnetic_order": "none"}, "notes_on_the_results": {"notes": ["At Mo and Ni, a coarser mesh of k-points may change the gradient by up to a quarter, or by 0.04 × 10²¹ V/m² where it is small.", "Where the asymmetry is near 1, Vzz's sign and axis say little."]}, "run_times": {"this_property": ["Our DFT code, r²SCAN single point with electric field gradients, 2 runs (10 atoms): 20 s (1,350 k-points) and 33 s (2,688 k-points) on 16 vCPUs (AMD EPYC)."]}}